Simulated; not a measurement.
{"property": "XPS core-level shifts at a defect", "host": "silicon", "formula": "Si", "space_group": "Fd-3m", "defect": "an interstitial Mg", "symbol": "Mg_i(+2)", "charge": 2, "series": ["Core-level shifts of Mg in silicon", "Core-level shifts of the host's atoms around an interstitial guest in silicon"], "method": "Every value is calculated by DFT, and not measured, in the plane-wave PAW program VASP 6.6.1. The cell has 216 sites, on a lattice from r²SCAN in our DFT code, with one mean-value k-point, a cutoff of 320 eV and the PAW files Mg_GW and Si_GW. The start is the lowest state of this charge in an earlier search of many sites, shapes and spins, in r²SCAN and HSE06. Its relaxation is in the meta-GGA r²SCAN, as a closed shell. That state's bonds, charges and core levels are used to choose at most three atoms, within 5.5 Å of the defect. On that structure, r²SCAN, the screened hybrid HSE06 and the GGA PBEsol give each one's binding energy as the difference of two total energies (ΔSCF), without and with a whole core hole. Its electron leaves the cell, the valence electrons relax, and the atoms and the other core electrons are held. The hole has no spin, and there is no spin–orbit coupling. Such an energy holds a constant of the PAW file, so only its shift is given, from a reference in the same supercell. Our own code aligns each cell with the perfect one by its far atoms' core levels, and takes out the potential of a charged defect's images, as Kumagai and Oba's point charges (Phys. Rev. B 89, 195205) in the crystal's calculated static permittivity. The warm-ups start from neutral atoms' density, which in a charged cell draws a harmless warning from VASP's mixer (BRMIX).", "definitions": "A positive shift is to a higher binding energy. It's that between two peaks of one sample, with one Fermi level, in the limit of few defects. A defect that moves the Fermi level also moves all the peaks together, which isn't counted. A charged defect's own potential is counted, with no screening by free carriers or by a nearby defect of the other sign. The initial-state part is from the Kohn–Sham core level in the ground state, and the screening part is the rest, which is negative where the electrons screen the hole better than at the reference. The final state is the one that an SCF with a closed shell reached, and there are no satellites, widths or intensities. Few atoms lie beside a dilute defect, so a shift doesn't show that its peak could be seen. A small v is a vacancy.", "lab_check": "This method missed its lab check, whose mark was a mean miss of 25%. On 36 shifts of a host's atom with one or two known bonds changed, r²SCAN's mean miss was 0.63 eV, or 56% of the measured shifts' mean size (59% in HSE06 and 52% in PBEsol). Of the 34 that were measured at 0.3 eV or more, it gave 33 the right sign and 1 almost no shift, but it gave the smaller shift of Si–H in silicon the wrong sign. All are lines of O, C, Si, Ge or As, so no metal's line was checked, and none was measured at a lone defect in a bulk crystal. They are of the same bond at a surface, at an interface or in a film, where its strain, screening and charge differ. Our shift was too large in 13 of the 14 where our defect was charged (mostly O–H), and too small in 15 of the 22 where it was neutral. On 6 shifts between two forms of a guest, mostly in heavily doped or implanted samples, r²SCAN's mean miss was 2.55 eV (89%), with every sign right. Most of that miss is from two shifts in SiO₂ between forms of opposite charge, which it made about 2.5 times too large.", "known_error": "In our tests in r²SCAN, a cell about twice as large moved 35 shifts at 16 charged defects by a mean 0.02 eV (1.5% of their mean size) and at most 0.08, and 12 shifts at 6 neutral ones by a mean 0.04 eV (6%) and at most 0.15, at a deep defect in silicon. A cutoff of 600 eV with harder PAW files for the light elements moved 20 shifts by a mean 0.01 eV (0.7%). Like atoms' core levels in the perfect cells differ by up to 0.04 eV, and mostly by under 0.01, so a shift of under 0.1 eV means little. Searching 47 defects again, with three times the random moves, found a state that was over 0.1 eV lower at 5 of their 154 stable charges (3%), all in oxides.", "notes": ["With one k-point, atoms that should be alike beside a deep defect in silicon can differ in their places and shifts, and the most shifted of them is the one given. ", "In our test on one pair of gas molecules, the frozen core of this PAW file for Mg made the Mg 2p shift 13% larger than all-electron ΔSCF's in PySCF.", "In our tests on a few gas molecules, the frozen core of this PAW file for Si made Si 2p shifts about 10% larger than all-electron ΔSCF's in PySCF with bonds to F or Cl, and about 20% with bonds to O."], "lines": [{"line": "Mg 2p", "atom": "Mg1", "which": "the defect's own Mg", "neighbours_in_r²SCAN": "10 Si at 2.50 to 2.78 Å", "against": "the line of Mg_Si(-2) in the same crystal", "note": "With the hole the lowest empty level lies only 0.07 eV in PBEsol above the highest filled one, at this k-point. So some charge may have fallen towards that hole, or another final state may lie close by, and this shift is less sure.", "shift_eV": {"r²SCAN": 4.08, "HSE06": 4.23, "PBEsol": 3.64}, "agreement_between_methods": "The three methods agree on the sign. They span 0.59 eV, or 15% of their mean size.", "parts_in_r²SCAN_eV": {"initial_state": 3.9, "screening": 0.18}, "alignment_and_images_included_in_r²SCAN_eV": 0.9, "reference_sites_in_r²SCAN": [{"neighbours": "4 Si at 2.50 Å"}]}, {"line": "Si 2p", "atom": "Si3", "which": "the Si whose bonds the defect changes most, or one of several such, which is on or near a site of its own, 2.5 Å from the nearest part of the defect", "neighbours_in_r²SCAN": "4 Si at 2.34 to 2.44 Å and 1 Mg at 2.50 Å", "against": "the line of Si in the perfect crystal", "shift_eV": {"r²SCAN": 0.99, "HSE06": 1.02, "PBEsol": 0.93}, "agreement_between_methods": "The three methods agree on the sign. They span 0.09 eV, or 9% of their mean size.", "parts_in_r²SCAN_eV": {"initial_state": 1.06, "screening": -0.07}, "alignment_and_images_included_in_r²SCAN_eV": 0.45, "reference_sites_in_r²SCAN": [{"neighbours": "4 Si at 2.36 Å"}]}], "structure_in_r²SCAN": {"shape": "One Mg lies between the sites, with 10 Si at 2.50 to 2.78 Å.", "largest_force_eV_per_Å": 0.02, "triplet_above_the_closed_shell_at_this_structure_and_k_point_eV": 0.98, "nearest_and_most_shifted_atoms": {"columns": "atom, x, y and z (Å from the defect's middle), and initial-state shift (eV; Mg 2p and Si 2p) from its own site in the perfect crystal, or for one of the defect's own atoms from its reference", "rows": ["Mg1 0.000 0.000 0.000 +3.90", "Si2 -1.446 -1.447 -1.442 +1.05", "Si3 -1.446 1.442 1.447 +1.06", "Si4 1.442 -1.447 1.447 +1.05", "Si5 1.447 1.446 -1.446 +1.05", "Si6 0.000 0.000 -2.776 +0.89", "Si7 0.000 2.776 0.001 +0.89", "Si8 2.776 0.000 0.001 +0.89", "Si9 -2.780 -0.003 0.003 +0.89", "Si10 -0.003 -2.780 0.003 +0.89", "Si11 -0.002 -0.003 2.780 +0.89", "Si12 -1.379 1.377 -4.099 +0.53", "Si13 -1.379 4.099 -1.376 +0.53", "Si14 1.377 -1.380 -4.099 +0.53", "Si15 4.099 -1.380 -1.377 +0.53", "Si16 4.099 1.377 1.380 +0.53"]}, "references": {"Mg_Si(-2)": "One Mg lies on a 4-fold site of Si, with 4 Si at 2.50 Å."}, "primitive_cell_Å": ["0.0000 2.7221 -2.7221", "-2.7221 -2.7221 0.0000", "0.0000 2.7221 2.7221"], "supercell_matrix": [[-3, -6, -3], [-3, 0, 3], [-3, 0, -3]], "nearest_image_Å": 16.3}, "run_times": ["r²SCAN relaxation in VASP, with core levels and a triplet's single point, 2 runs (216 to 217 atoms): 556 to 970 s each on 16 vCPUs (AMD EPYC).", "r²SCAN relaxation of the perfect cell in VASP, with core levels and Bader charges (216 atoms): 466 s on 16 vCPUs (AMD EPYC).", "r²SCAN single point in VASP, and its Bader charges in critic2 (216 atoms): 447 s on 16 vCPUs (Intel Xeon).", "r²SCAN single points without a core hole and with each, in VASP, from a semilocal warm-up, 3 runs (216 to 217 atoms): 426 to 756 s each on 16 vCPUs (AMD EPYC, Intel Xeon).", "HSE06 single point without a core hole, in VASP, from a semilocal warm-up, 3 runs (216 to 217 atoms): 1,063 to 1,725 s each on 16 vCPUs (AMD EPYC).", "HSE06 single point with a core hole, in VASP, from a semilocal warm-up, 4 runs (216 to 217 atoms): 775 to 1,757 s each on 16 vCPUs (AMD EPYC, Intel Xeon).", "PBEsol single points without a core hole and with each, in VASP, from a semilocal warm-up, 3 runs (216 to 217 atoms): 248 to 610 s each on 16 vCPUs (AMD EPYC).", "PBEsol single point without a core hole, in VASP, from a semilocal warm-up (216 atoms): 156 s on 16 vCPUs (AMD EPYC)."]}